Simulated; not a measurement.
{"formula": "MnSc3S6", "space_group": "R3", "property": "barrier to an atom's migration", "of": {"atom": "S", "mechanism": "vacancy", "path": "the easiest"}, "method": {"name": "r²SCAN in a supercell, on paths from nudged elastic bands in the learned potential PET-OMat", "program": "The DFT code, with UPET 0.3.1 and ASE 3.30 for the paths", "known_error": ""}, "notes": ["The barrier is the least energy, above the lowest form of one isolated vacancy, at which the hops that were found join into an endless path. The energy to make the vacancy, its binding to other defects, and zero-point motion are left out.", "The supercell has 80 atoms and repeats every 12.7 Å, with the crystal's lattice held. The vacancy is neutral, since the crystal comes out as a metal. If the real one has a gap, its vacancy may be charged, and have another barrier.", "The potential's own figures and the size corrections come from structures that the learned potential PET-OMat relaxed and DFT didn't. The potential was trained on PBE.", "Each energy has its own size correction, for the strain between the defect and its periodic copies, which the potential finds in a cell of 320 atoms.", "PET-OMat takes no spins as input, and learned mostly from parallel ones.", "An element's sites are numbered in the order in which the structure lists them.", "The search follows a limited number of forms and hops, and can miss a lower path.", "Fixed settings of the search for hops, unless a run says otherwise: BFGS relaxes the defect's forms to 0.015 eV/Å or for 150 steps, whichever comes first. Each hop is first relaxed halfway along, in up to 5 of the roomiest ways past the atoms in between. Only hops that may bear on a barrier, and a few more, get a band, by one of those ways. Another way gets one only if its middle lies below that band's top, so a lower way can be missed. A band starts with 5 to 9 images between its ends, and has springs of 1 eV/Å² and the improved tangent. FIRE moves it to 0.3 eV/Å or for 25 steps, and then, with its top image climbing and looser limits for the others, to 0.04 eV/Å or for 80 steps. A band that passes a resting place is split there. A top image that hasn't settled is then moved on its own, by BFGS. A hop is given up if its ends relax to other places, if over 0.12 eV/Å is left on its top image, or if an atom jumps over 2.2 Å between images. In a larger cell BFGS relaxes each form and saddle to 0.01 eV/Å or for 110 steps, with a saddle kept from moving along its unstable mode, or along its band if none is found. It counts as lost there if its fastest atom's distance to one of its 4 nearest neighbours changes by over 0.3 Å. Any band still running 120 minutes into the search is stopped, and so is any relaxation at 180 minutes.", "Fixed settings of the denser bands in PET-OMat: up to 12 hops that still have no saddle, and may decide the easiest path or the barrier that was asked for, get such bands from two starts, and keep the lower. Those have 7 to 35 images between their ends, whatever number the run has set, and springs of 5 eV/Å². FIRE moves them whole for up to 250 steps, and only then do their top images climb, by BFGS. They are given up 220 minutes into the search, and in this potential the search's other two limits on time are 180 minutes longer than usual.", "Fixed settings of DFT's correction of a hop: it takes up to 10 quasi-Newton steps, which start from the potential's force constants and move no atom over 0.2 Å. They end once the next is predicted to change the energy by under 0.02 eV, or 0.06 after the last that is allowed, and that change is added. A saddle whose first forces reach 0.15 eV/Å (rms) is also tested by a step off it, if any step is left.", "The remaining notes are on the crystal's structure and ground state.", "Without a U, r²SCAN can turn an insulating sulfide or selenide with moments into a metal, as r²SCAN did GaV₄S₈ in our tests, though most such metals had no gap in HSE06 either.", "r²SCAN can give a metal moments that are too large, or that the real one lacks, and can choose the wrong order."], "caution": "The crystal's structure or ground state is in some doubt; see the notes after the results.", "structure": {"cell": {"a": 6.367, "c": 17.399}, "sites": [["Mn", "3a", 0, 0, 0], ["Sc", "3a", 0, 0, 0.191], ["Sc", "3a", 0, 0, 0.4985], ["Sc", "3a", 0, 0, 0.6898], ["S", "9b", 0.0048, 0.6983, 0.0917], ["S", "9b", 0.0114, 0.3587, 0.2613]], "relaxed_in": "r²SCAN", "starting_structure": "a calculated one from the Alexandria database"}, "values": {"barrier_eV": 0.8, "path_crosses_the_crystal": "in the ab plane", "hops_calculated_in_DFT": [{"between": "S2 and S2", "length_Å": 3.48, "direction": "along ⟨1 −1 0⟩", "saddle_above_the_lowest_form_eV": 0.58}, {"between": "S2 and S1", "length_Å": 3.67, "saddle_above_the_lowest_form_eV": 0.8}, {"between": "S2 and S1", "length_Å": 3.67, "direction": "along ⟨2 0 −1⟩", "saddle_above_the_lowest_form_eV": 0.92}], "energy_above_the_lowest_form_eV": {"S2": 0.0, "S1": 0.1}, "neighbours_of_the_moving_atom": {"at_the_limiting_saddle": "2 Sc at 2.47 to 2.62 Å, 1 more Sc at 2.90 Å and 2 Mn at 3.42 to 3.82 Å", "nearest_other_atom_there": "S at 3.15 Å", "nearest_Sc_there_had_they_not_moved": "2.32 to 2.81 Å", "nearest_Sc_when_it_is_on_its_lattice_site": "3 at 2.54 to 2.59 Å"}, "size_correction_in_the_barrier_eV": 0.0, "by_the_learned_potential_alone": {"barrier_eV": 0.75, "energies_along_the_limiting_hop_without_size_correction_eV": [0.0, 0.14, 0.36, 0.67, 0.74, 0.69, 0.54, 0.26, 0.03], "limiting_hop_bows_by_Å": 0.6}}, "ground_state": {"method": "r²SCAN", "program": "dft", "energy_above_hull_meV_per_atom": 94, "magnetic_order": "ferromagnetic"}, "notes_on_the_results": {"notes": ["As the potential relaxes it, without DFT, the vacancy is lowest at S2. It is 0.04 eV higher at S1.", "The path also needs 1 other kind of hop, with a lower saddle, which this calculation left to the potential.", "The supercell's net moment is 34.0 μB with the vacancy at rest, and 34.0 at the saddle. Each was started from one pattern of spins, and other states of the spins or orbitals, which weren't searched, could shift the barrier.", "On the potential's vacancy and saddle, r²SCAN found forces of 0.07 eV/Å (rms). Relaxing them in r²SCAN moved atoms by up to 0.12 Å. That took 2 steps for the vacancy and 3 steps for the saddle.", "Of 16 candidate hops, the potential has a finished band for 9. With no correction for the cell's size, it has the limiting hop's top at 0.74 eV. The lowest hops that this calculation left to the potential are one from S1 to S1, of 3.35 Å along ⟨1 −1 0⟩, with its top at 0.46 eV; one from S2 to S1, of 3.55 Å along ⟨201⟩, at 0.95 eV; one from S2 to S1, of 3.68 Å, at 0.97 eV. Those with no finished band include one from S1 to S1, of 3.89 Å in the ab plane, whose roughly relaxed middle lies at 1.41 eV.", "Joining hops into one network in all three directions takes 0.98 eV, by a calculation that rests partly on structures which only the potential relaxed.", "In the supercell the potential has 0.74 eV for the saddle that limits its own easiest path, and on the same structures, with no atom moved, a second potential, MACE-MPA-0, has 0.70 eV.", "The remaining notes are on the crystal's structure and ground state.", "The Mn ions lie on a symmetry axis and, by a rough count from the net moment, may have their d level partly filled. Uniform strains that split it led to no clearly lower state, but no run started from a Jahn–Teller distortion that alternates from ion to ion. So r²SCAN could have missed a gap that needs such a distortion, or an order of the orbitals or charges."]}, "run_times": {"this_property": ["The learned potential PET-OMat, relaxations and nudged elastic bands for a vacancy's hops, then single points of the smaller cell in MACE-MPA-0 (79 atoms, at least 9 paths, minima and saddles relaxed again with 319 atoms): 6.2 min on 16 vCPUs (AMD EPYC).", "The learned potential PET-OMat, finite-difference Hessian to precondition DFT's steps, 5 runs (79 atoms): 33 to 64 s each on 4 vCPUs, summing to 4.7 min.", "r²SCAN single point, 17 runs (79 atoms, 50 k-points, spin-polarised): 2.9 to 13 min each on 16 vCPUs, summing to 2.1 h.", "Together these used 36 vCPU-hours."]}}